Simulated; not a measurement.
{"formula": "Mg2Pb", "space_group": "Fm-3m", "property": "the elastic constants, and the bulk, shear and Young's moduli", "method": {"name": "small strains, starting from the crystal as relaxed in revPBE+D3", "program": "our DFT code", "run_in": "revPBE+D3", "as_run": ["Our DFT code strained the relaxed crystal, in revPBE+D3."], "in_general": "The cell is strained slightly along each independent direction, its atoms are relaxed, and the elastic constants are read from the stresses, in the ground state's own method and magnetic order. The moduli are Hill's means for a dense polycrystal at 0 K. They say how a perfect crystal gives at first, and nothing of when it yields or breaks. Our DFT code, VASP or ABINIT gives the forces and stresses, and our own scripts fit the constants to them. Outside our DFT code they also relax the atoms, and they correct VASP's stress for its cutoff."}, "notes": ["Our DFT code strained the relaxed crystal, in revPBE+D3."], "values": {"bulk_modulus_in_GPa": 42, "shear_modulus_in_GPa": 28, "Young's_modulus_in_GPa": 68}, "structure": {"cell": {"a": 6.757}, "sites": [["Mg", "8c", 0.25, 0.25, 0.25], ["Pb", "4a", 0, 0, 0]], "relaxed_in": "revPBE+D3", "starting_structure": "a measured one from the Crystallography Open Database"}, "notes_on_the_results": {"notes": ["Elastic constants in GPa (atoms relaxed under strains of about 2%): C₁₁ = 72.3, C₁₂ = 27.0, C₄₄ = 31.4.", "A polycrystal, by Hill's mean: bulk modulus 42.1 GPa, shear modulus 27.6 GPa, Young's modulus 67.9 GPa, Poisson's ratio 0.23."]}, "run_times": {"this_calculation": ["Our DFT code, revPBE+D3 relaxation in a fixed cell for the elastic constants, 2 runs (3 atoms, 16×16×16 k-mesh, 3 steps): 24 to 26 s each on 16 vCPUs (Intel Xeon)."]}}